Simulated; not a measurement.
{"formula": "WTeBr9", "space_group": "P2_1/m", "property": "Bader charges", "method": {"name": "r²SCAN+U+rVV10 (U = 3 eV on W), with Bader's analysis of the density", "program": "our DFT code", "known_error": "In our tests on over 100 crystals, our DFT code's and VASP's mean charges of an element differed by 0.01 e in the median, and by about 0.3 e at most, in perchlorates, where our DFT code's match a calculation with all the electrons."}, "notes": ["Sites are numbered by element in the order of the structure's list, and are given only where an element's atoms differ by 0.05 e or more.", "A Bader charge is not an oxidation state: in a salt it's usually smaller, and in an alloy it also counts how the atoms share the space.", "Our own script averages the atoms' charges, and gives any maximum of the density on a bond between two like atoms of a non-metal or metalloid to those atoms.", "The values leave out spin–orbit coupling.", "The remaining notes are on the crystal's structure and ground state.", "The magnetic orders were compared without spin–orbit coupling, which is strong on W, and can change which is lowest.", "r²SCAN+U+rVV10 can choose the wrong magnetic order, or give one to a crystal that really has none."], "caution": "The crystal's structure or ground state is in some doubt; see the notes after the results.", "structure": {"cell": {"a": 6.565, "b": 11.269, "c": 9.857, "beta": 103.03}, "sites": [["W", "2e", 0.1403, 0.25, 0.1404], ["Te", "2e", 0.2621, 0.25, 0.542], ["Br", "2e", 0.502, 0.25, 0.3158], ["Br", "2e", 0.7805, 0.25, 0.0011], ["Br", "2e", 0.9627, 0.25, 0.6641], ["Br", "4f", 0.0326, 0.0956, 0.3055], ["Br", "4f", 0.2566, 0.0918, 0.01], ["Br", "4f", 0.4657, 0.0823, 0.6782]], "relaxed_in": "r²SCAN+U+rVV10 (U = 3 eV on W)", "starting_structure": "a calculated one from the Materials Project"}, "values": {"mean_charges_e": {"W": 1.98, "Te": 1.42, "Br": -0.38}, "charges_of_unlike_sites_e": {"Br1": -0.45, "Br2": -0.4, "Br3": -0.32, "Br4": -0.45, "Br5": -0.36, "Br6": -0.31}, "mean_basin_volumes_Å3": {"W": 13.4, "Te": 20.6, "Br": 35.6}}, "ground_state": {"method": "r²SCAN+U+rVV10", "program": "our DFT code", "energy_above_hull_meV_per_atom": 13, "magnetic_order": "antiferromagnetic"}, "notes_on_the_results": {"notes": ["The remaining notes are on the crystal's structure and ground state.", "The gap in r²SCAN+U+rVV10 may be too narrow, but a U on Mo or W can also open a gap in a crystal that is really a metal."]}, "run_times": {"this_property": ["Our DFT code, r²SCAN+U+rVV10 single point with Bader charges (44 atoms, 30 k-points, spin-polarised): 2.1 min on 16 vCPUs (AMD EPYC)."]}}